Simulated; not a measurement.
{"formula": "Sc2Mg3Ag", "space_group": "Pmm2", "property": "orbital make-up of the electronic states", "method": {"name": "r²SCAN, with Löwdin's projections of the states", "program": "our DFT code", "known_error": "In our tests on 61 crystals, our DFT code and VASP agreed within 0.05 eV on a centre and 1 point on a share nine times in ten, but another choice of orbitals often changes a share by 10 to 60% of itself, and typically moves a centre by 0.1 eV, or by 0.3 for an early metal's d and 0.7 for a metal's p."}, "notes": ["Our DFT code projects the states on free atoms' orbitals, made orthogonal by Löwdin's method, and our own script averages over energy, so counts and shares are approximate.", "A shell's centre is the mean energy of the middle 80% of its filled states, over all its element's atoms, and its marks are the means around their 10% and 90% points. Its count includes its share of the bonds, so a formally empty shell has one too.", "Energies are from the Fermi level, and states are counted down to −12 eV, or −17 for Sc 3d. A shell may have gaps between its marks, so its centre is a mean and needn't be a level. Weight in a distant band can pull a mark far out, and the centre too.", "Densities of states are of both spins, and are converged to about 5%, except beside narrow peaks and in dips. Those at the Fermi level are averaged over about 0.1 eV, so beside a steep edge they take in its tail.", "The rest of the states lies in shells that aren't named, such as most elements' outer s, or in no orbital, as between the atoms. Most metals' empty p shells aren't projected on, so their neighbours' counts and shares take in part of that weight.", "The d shell of Sc is wide enough to take in part of the neighbours' states, so its weight in the filled states and at the Fermi level can be too high."], "caution": "The crystal's structure or ground state is in some doubt; see the notes after the results.", "values": {"filled_shells": {"Sc 3d": {"electrons_per_atom": 2.0, "centre_eV": -1.04, "lower_mark_eV": -3.4, "upper_mark_eV": -0.1}, "Ag 4d": {"electrons_per_atom": 9.8, "centre_eV": -5.0, "lower_mark_eV": -5.3, "upper_mark_eV": -4.4}}, "states_at_the_fermi_level_per_eV_per_atom": 0.83, "mean_states_per_eV_per_atom_in_ranges_from_the_fermi_level": {"−1.5 to 0 eV": 0.64, "−0.3 to 0 eV": 0.81, "0 to 0.3 eV": 0.89, "0 to 1.5 eV": 0.87}, "shares_at_the_fermi_level_percent": {"Sc 3d": 62, "Ag 4d": 1, "the rest": 37}, "states_at_the_fermi_level_per_eV_per_atom_of_its_element": {"Sc 3d": 1.54, "Ag 4d": 0.063}}, "structure": {"cell": {"a": 3.169, "b": 4.898, "c": 8.5}, "sites": [["Sc", "1a", 0, 0, 0], ["Sc", "1b", 0, 0.5, 0.4671], ["Mg", "1c", 0.5, 0, 0.3157], ["Mg", "1c", 0.5, 0, 0.6531], ["Mg", "1d", 0.5, 0.5, 0.825], ["Ag", "1d", 0.5, 0.5, 0.1523]], "relaxed_in": "r²SCAN", "starting_structure": "a calculated one from the Alexandria database"}, "ground_state": {"method": "r²SCAN", "program": "our DFT code", "energy_above_hull_meV_per_atom": 71, "magnetic_order": "ferromagnetic", "kind_of_order_is_decided_in_this_method": false}, "notes_on_the_results": {"notes": ["Within 1.5 eV of the Fermi level the density of states, per eV and atom and averaged over about 0.1 eV, is highest (1.11) at +1.30 eV. Within 1.5 eV of the Fermi level it is lowest (0.41) at the lower end of that range.", "The remaining notes are on the crystal's structure and ground state.", "The magnetic order is undecided, since the lowest states are too close to rank with confidence. DFT often gives a metal weak moments that the real one lacks, so this one's may not be real."]}, "run_times": {"this_property": ["Our DFT code, r²SCAN single point with density of states (6 atoms, 308 k-points, 2,352-point k-mesh for the density of states, spin-polarised): 91 s on 16 vCPUs (Intel Xeon)."]}}